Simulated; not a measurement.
{"subject": "Segregation of N as an interstitial to the Σ3 (112)[1-10] symmetric tilt boundary of Al3Sc (L12)", "series": ["Guests as interstitials at the Σ3 (112)[1-10] symmetric tilt boundary of Al3Sc (L12), in which the guest changes", "N as an interstitial at the grain boundaries of Al3Sc (L12), in which the boundary changes"], "method": "Plane-wave PAW r²SCAN, at a cutoff of 510 eV, with no spin–orbit coupling, zero-point energy or entropy. The periodic cell has 240 sites and one guest for every 1.64 nm² of the boundary, 13.6 Å from its images. Its size is fixed, and its second boundary, whose atoms are held, is 12.8 Å away. The learned potential PET-MAD proposed forms at the boundary from 66 starts. r²SCAN relaxed 6 of those forms, mostly the likeliest to be lowest. The perfect crystal, in a cell of 108 sites, was searched likewise. The potential also started the guest on the host's sites, with that atom pushed into a hole or onto the face, and in further holes. Forms that DFT found lower from those are included. Throughout, the perfect crystal included, the guest is an added atom. It may prefer another sort of site, which isn't compared here. A guest beside a vacancy wasn't tried, and a large one may lie lower there. Relaxations ran to 0.015 eV/Å, looser than the program's default, on 2 k-points with a Gaussian smearing of 0.25 eV. Each energy is a single point on 15 k-points, at a smearing of 0.15 eV, with a search for lower electronic states, extrapolated to no smearing. In those the program solves a few k-points and interpolates to the rest, which isn't its default, and the search's trials take a coarser mesh. The other cells' meshes are about as dense. The other methods are such single points on r²SCAN's lowest structures, scaled to their own volume of Al3Sc: PBEsol (480 eV, lengths × 0.9961) and RPBE (480 eV, lengths × 1.0128). Neighbours are an element's atoms up to 1.25 times as far as its nearest. A Bader charge is left out where the program warned that the basins are ill-defined. A segregation energy is a form's energy less that of the guest's lowest form in the perfect crystal, so a negative one means that the boundary binds it. Whether the guest would dissolve or precipitate isn't tested.", "known_errors": "In our tests on 6 cases in conducting compounds, twice the area moved the lowest segregation energy by 0.03 eV on average (3% of the mean size, and at most 0.05 eV), and the change in the work of separation by 0.02 eV on average (2% of the mean size, and at most 0.03 eV). Harder searches on other potentials found a form over 0.05 eV lower, in the bulk or at the boundary, in 1 of 20 random cases, and on the faces in 1 of 20. The wider cells were of NiAl, RuAl and TiN, the searches were in those, ZrN and TaN, and neither had a silicide or an antisite. An added guest in a conducting compound has many forms. ", "lab_check": "Too few measurements could be compared to pass or fail our segregation energies in conducting compounds. Against the only one, a loosely measured free energy in NiAl, r²SCAN bound the guest too strongly, by 438% of the measured size.", "clean_boundary": {"method": "r²SCAN", "crystal": "L12", "sigma": 3, "disorientation_deg": 60.0, "energy_J_m2": 0.94, "excess_volume_A": 0.29, "roomiest_hole_radius_A": 2.17, "roomiest_hole_radius_in_the_bulk_A": 2.04, "repeat_in_coincidence_cells": 2, "found_by": "A search of 9,263 trials on interatomic potentials, ranked by the learned PET-MAD, varied the grains' slide, the boundary's number of atoms and its repeat, at the crystal's composition. r²SCAN relaxed the lowest candidates, and this is the lowest of those that ended soundly, or the simplest that ties with it. Another form lies within 3% of its energy."}, "in_the_perfect_crystal": [{"form": "interstitial", "r²SCAN": {"nearest_site_of_the_clean_cell_A": 2.04, "guest_to_neighbours_A": {"Al": [2.02, 2.02, 2.02, 2.02], "Sc": [2.16, 2.16]}, "guest_Voronoi_volume_A3": 8.8, "largest_move_of_the_host_A": 0.12, "guest_Bader_charge_e": -2.69}}, {"form": "interstitial", "r²SCAN": {"nearest_site_of_the_clean_cell_A": 1.68, "guest_to_neighbours_A": {"Al": [1.83, 1.83, 1.84], "Sc": [2.06]}, "guest_Voronoi_volume_A3": 10.4, "largest_move_of_the_host_A": 0.15, "guest_Bader_charge_e": -2.44, "above_the_lowest_eV": 0.7}}], "at_the_boundary": [{"form": "interstitial, 1.8 Å from the plane", "such_places_per_nm2": 2.44, "r²SCAN": {"nearest_site_of_the_clean_cell_A": 1.92, "guest_to_neighbours_A": {"Al": [1.95, 1.95, 2.02], "Sc": [2.16, 2.22, 2.4]}, "guest_Voronoi_volume_A3": 9.6, "largest_move_of_the_host_A": 0.14, "segregation_energy_eV": -0.98}}, {"form": "interstitial, 0.9 Å from the plane", "such_places_per_nm2": 2.44, "r²SCAN": {"nearest_site_of_the_clean_cell_A": 1.82, "guest_to_neighbours_A": {"Al": [1.91, 1.92, 2.02], "Sc": [2.14, 2.23, 2.59]}, "guest_Voronoi_volume_A3": 9.7, "largest_move_of_the_host_A": 0.15, "guest_Bader_charge_e": -2.54, "segregation_energy_eV": -0.87}}, {"form": "interstitial, 0.5 Å from the plane", "such_places_per_nm2": 2.44, "r²SCAN": {"nearest_site_of_the_clean_cell_A": 1.68, "guest_to_neighbours_A": {"Al": [1.85, 1.86, 1.87], "Sc": [2.06]}, "guest_Voronoi_volume_A3": 11.1, "largest_move_of_the_host_A": 0.29, "guest_Bader_charge_e": -2.44, "segregation_energy_eV": -0.84}}, {"form": "interstitial, 0.5 Å from the plane", "such_places_per_nm2": 2.44, "r²SCAN": {"nearest_site_of_the_clean_cell_A": 1.67, "guest_to_neighbours_A": {"Al": [1.84, 1.84], "Sc": [2.01, 2.05]}, "guest_Voronoi_volume_A3": 11.5, "largest_move_of_the_host_A": 0.22, "guest_Bader_charge_e": -2.24, "segregation_energy_eV": -0.84}}, {"form": "interstitial, 1.5 Å from the plane", "such_places_per_nm2": 1.22, "r²SCAN": {"nearest_site_of_the_clean_cell_A": 1.99, "guest_to_neighbours_A": {"Al": [2.05, 2.05, 2.08, 2.09], "Sc": [2.13, 2.21]}, "guest_Voronoi_volume_A3": 9.4, "largest_move_of_the_host_A": 0.17, "guest_Bader_charge_e": -2.66, "segregation_energy_eV": -0.52}}, {"form": "interstitial, 2.5 Å from the plane", "such_places_per_nm2": 2.44, "r²SCAN": {"nearest_site_of_the_clean_cell_A": 1.97, "guest_to_neighbours_A": {"Al": [2.0, 2.01, 2.05, 2.08], "Sc": [2.18, 2.22]}, "guest_Voronoi_volume_A3": 9.2, "largest_move_of_the_host_A": 0.14, "guest_Bader_charge_e": -2.68, "segregation_energy_eV": -0.46}}], "lowest_form": {"segregation_energy_eV": {"r²SCAN": -0.98, "PBEsol": -0.88, "RPBE": -0.84}, "agreement": "The methods agree on the sign. In r²SCAN, PBEsol and RPBE the boundary binds the guest. They span 0.14 eV, or 14% of the largest."}, "cohesion": {"method": "The cell is parted at the weakest cut that was found for the clean boundary (others may be as weak) by 13 Å of vacuum, with a dipole correction, and relaxed. The change in the work of separation is the guest's energy on the faces less that in its lowest form at the boundary (Rice and Wang's measure), so a positive one strengthens it and a negative one embrittles it. This is ideal brittle parting, with no plasticity, and it matters only as far as the guest gathers there. r²SCAN relaxed 6 of the potential's forms on the faces.", "lab_check": "Too few measurements could be compared to pass or fail our changes to cohesion in conducting compounds. r²SCAN had the right sign for 0 of 2 guests that mechanical tests find to strengthen NiAl's boundaries, or for 2 of 2 with the guest left where the cut finds it. No other compound was checked.", "doubts": ["Some of these results are doubtful; see the notes after them."], "with_the_guest_in_its_lowest_form_on_or_just_under_either_face": {"form": "added, 0.9 Å beneath the outermost plane of a face that ends in Al, though open to the vacuum, with an atom of Al pushed out of its site", "r²SCAN": {"site_without_the_guest": {"neighbours": "7 Al at a mean 2.94 Å and 3 Sc at a mean 2.83 Å"}, "guest_to_the_pushed_atom_A": 4.93, "guest_off_that_site_A": 1.63, "guest_to_neighbours_A": {"Al": [1.92, 1.97], "Sc": [2.15, 2.22, 2.37]}, "largest_move_of_the_host_but_for_the_pushed_atom_A": 1.26, "change_in_work_function_eV": -0.05, "segregation_energy_eV": -1.43}, "change_in_work_of_separation_eV_per_guest": {"r²SCAN": -0.45, "PBEsol": -0.24, "RPBE": -0.44}, "at_this_coverage": {"r²SCAN": {"J_m2": -0.04, "percent_of_the_clean_work": -1.8}}, "agreement": "The methods agree on the sign. In r²SCAN, PBEsol and RPBE it lowers the work of separation of the boundary. They span 0.21 eV, or 47% of the largest."}, "with_the_guest_left_where_that_cut_finds_it": "That cut misses the guest, which stays 2.3 Å under a face.", "notes_on_the_results": {"doubts": ["In a form that counts on the faces, the pushed Al atom lies 4.9 Å from the guest. So they're nearly two separate defects, which may gain more by parting further than was allowed.", "A form that counts on the faces moves three or more of the host's atoms by over 0.6 Å in this narrow cell, so its energy may depend on the coverage. ", "In r²SCAN, on the faces, the cell without the guest is magnetic, which may be an artefact."]}}, "structure": {"about": "The lowest form at the boundary, relaxed in r²SCAN, in Å, from the guest outwards. The boundary is normal to z.", "cell": [[11.559, 7.078, 0.0], [-11.559, 7.078, 0.0], [0.0, 0.0, 25.61]], "atoms": "N 0.00 0.00 0.00; Al -0.15 1.19 1.54; Al -0.03 -1.38 -1.38; Al 1.39 -1.14 0.92; Sc 1.50 1.19 -1.01; Sc -1.55 -1.26 0.98; Sc -1.45 1.08 -1.57; Al -0.12 3.49 0.01; Al 2.92 -1.25 -1.47; Al 2.85 1.19 1.68; Al -3.04 -1.34 -1.39; Al -2.99 1.16 1.64; Al -0.08 -1.24 3.43; Al -0.14 -3.67 0.01; Al -1.52 -1.34 -3.63; Sc 1.37 -1.44 -3.74; Al 0.04 3.31 -2.69; Al -0.01 0.99 -4.21; Al -2.88 3.41 0.05; Sc 1.36 3.48 2.53; Sc 4.25 -1.17 0.97; Al 1.37 1.11 4.17; Al 2.89 3.52 0.05; Sc -1.52 1.12 4.15; Al 2.85 -3.56 0.04; Sc 1.35 -3.56 2.53; Al -1.54 3.49 2.54; Al 4.31 1.28 -0.95; Al 2.82 -1.22 3.44; Al 0.08 -3.81 -2.71; Al -1.53 -3.61 2.56; Al -2.92 -3.67 0.02; Al -4.44 -1.19 0.95; Sc -4.46 1.15 -0.93; Al -2.98 -1.25 3.44; Al 2.85 0.95 -4.14; Al 2.86 3.29 -2.71; Al -3.06 3.30 -2.67; Al -2.99 0.98 -4.21; Al 2.85 -3.81 -2.69; Al -3.08 -3.76 -2.69; Al 4.28 -1.47 -3.72; Al -0.03 5.77 -1.40; Al 5.66 -1.25 -1.45; Sc -4.41 -1.44 -3.77; Al 5.71 1.18 1.67; Al 4.27 3.50 2.55; Sc 4.26 1.15 4.20; Al 4.24 -3.57 2.54; Al 1.38 5.89 0.94; Sc -1.52 5.85 0.98; Al -0.08 3.48 5.05; Al -0.09 -5.92 1.61; Sc 1.45 -5.92 -0.94; Al -4.41 1.13 4.19; Sc -4.41 3.50 2.55; Al -0.08 -3.59 5.06; Al -5.86 1.18 1.67; Al -5.91 -1.24 -1.45; Sc -4.40 -3.58 2.56; Sc 1.37 -1.23 5.95; Al -1.52 -1.24 5.95; Al -0.07 -1.46 -6.12; Al 1.39 3.24 -5.23; Sc -1.51 3.27 -5.20; Sc -1.52 -5.95 -1.68; Sc -1.50 -3.80 -5.19; Al 1.40 -3.83 -5.23; Al 5.68 3.51 0.06; Al 5.67 -3.56 0.06; Al 2.81 3.50 5.05; Al -0.07 5.84 3.42; Al -0.09 1.14 6.67; Al 5.70 -1.22 3.43; Al 2.80 -3.57 5.05; Al -2.96 3.49 5.06; Al -2.96 -3.59 5.07; Al -5.86 -1.23 3.43; Al 2.82 -1.49 -6.13; Sc 1.37 5.64 -3.77; Al -2.94 -1.46 -6.13; Al -1.51 5.72 -3.66; Sc 1.38 0.90 -6.84; Al -1.51 0.91 -6.85; Al 5.70 0.95 -4.13; Al 5.70 3.28 -2.70; Al -5.85 3.27 -2.69; Al -5.86 0.95 -4.12; Sc 7.10 1.15 -0.95; Al 7.14 -1.19 0.94; Al 2.81 1.16 6.67; Al -2.95 1.14 6.67; Al 1.36 -5.95 4.18; Al 4.26 -1.21 5.95; Al -0.01 -6.10 -4.24; Sc -1.52 -5.96 4.18; Al -7.29 1.26 -0.94; Sc -7.30 -1.18 0.97; Sc 4.27 3.24 -5.28; Sc -4.42 -1.23 5.97; Al -4.41 3.24 -5.21; Sc 4.28 -3.84 -5.27; Al -4.41 -3.83 -5.23; Al 4.27 0.88 -6.85; Sc -4.40 0.90 -6.84; Sc 7.17 -1.44 -3.76; Al -0.08 5.61 -6.13; Al -7.29 -1.46 -3.72; Al 7.16 1.13 4.19; Al -0.07 3.26 -7.74; Al 5.71 3.51 5.06; Al 5.71 -3.57 5.06; Sc 1.37 5.84 5.96; Al 1.38 3.50 7.58; Al -1.52 5.84 5.94; Sc -1.52 3.48 7.60; Al 1.38 -3.57 7.58; Sc -7.30 1.15 4.19; Al 5.72 -1.49 -6.13; Sc -1.52 -3.60 7.60; Al -5.84 -1.49 -6.14; Al -0.07 -3.82 -7.73; Al -0.03 -1.32 8.57; Al 8.57 -1.35 -1.38; Al 8.61 1.16 1.62; Al 1.37 -1.45 -8.61; Al 5.71 1.16 6.67; Al 2.82 3.24 -7.75; Sc -1.51 -1.45 -8.63; Al -8.68 -1.24 -1.45; Al -2.95 3.26 -7.74; Al -0.09 -5.94 6.68; Al -5.85 1.16 6.67; Al -8.75 1.19 1.67; Al 2.82 -3.83 -7.75; Al -2.94 -3.82 -7.74; Al -3.01 -1.32 8.57; Sc 1.37 1.10 9.05; Al 2.84 -1.28 8.68; Al -1.52 1.03 9.14; Sc 1.39 -6.18 -6.85; Al 8.59 -1.24 3.42; Sc 4.26 3.51 7.53; Sc 4.26 -3.57 7.53; Sc 7.15 -1.23 5.97; Al -0.07 0.91 -9.38; Al -4.42 3.50 7.58; Al -8.75 -1.23 3.42; Al -4.42 -3.57 7.58; Al -7.30 -1.21 5.95; Al 8.55 0.99 -4.24; Al -8.71 0.95 -4.13; Sc 4.27 -1.47 -8.61; Al -4.39 -1.45 -8.62; Al 2.82 0.90 -9.38; Al -2.95 0.92 -9.38; Sc 7.16 0.90 -6.85; Al -7.29 0.88 -6.86; Al 4.26 1.13 9.09; Sc -4.40 1.10 9.05; Al 5.72 3.25 -7.75; Al -5.84 3.24 -7.75; Al -0.02 5.76 8.57; Al 1.37 5.62 -8.62; Sc -1.51 5.63 -8.63; Al 5.68 -1.28 8.68; Al -5.88 -1.28 8.68; Al 0.05 3.43 10.11; Al 8.62 -1.47 -6.13; Al 0.05 -3.65 10.11; Al -8.74 -1.49 -6.14; Sc 1.37 3.26 -10.25; Al -1.51 3.28 -10.26; Sc 1.37 -5.97 9.05; Al 8.61 1.14 6.68; Sc 1.37 -3.82 -10.25; Al 5.72 0.90 -9.38; Al -1.51 -3.80 -10.26; Al 2.83 3.47 10.11; Al -8.75 1.16 6.67; Al -1.52 -6.05 9.14; Al -5.84 0.90 -9.38; Al 2.83 -3.61 10.11; Al -3.08 3.43 10.11; Al -3.08 -3.65 10.11; Al -0.07 -6.16 -9.39; Al -0.09 -1.48 -11.20; Al 7.17 -1.45 -8.62; Sc -1.52 -1.46 11.13; Sc -7.29 -1.47 -8.61; Al -0.03 1.00 11.42; Al 4.27 3.26 -10.25; Al 2.82 -1.50 -11.14; Sc 7.16 1.10 9.05; Sc -4.40 3.26 -10.25; Al -2.94 -1.48 -11.20; Al -7.30 1.13 9.09; Al 4.27 -3.82 -10.25; Al 2.88 0.91 11.36; Sc -4.40 -3.82 -10.25; Al -3.00 1.00 11.42; Sc -1.51 0.91 -11.83; Al 1.39 0.87 -11.86; Sc 1.44 -1.49 11.86; Al 5.69 3.47 10.11; Al 8.55 -1.32 8.57; Al -5.87 3.47 10.11; Al 10.05 0.91 -6.86; Al -8.72 -1.28 8.68; Al -0.09 5.60 -11.20; Sc -1.52 5.62 11.13; Al 5.71 -1.50 -11.14; Sc 4.27 0.86 -11.83; Al -5.85 -1.50 -11.14; Al -4.41 0.87 -11.86; Al 4.26 -1.58 11.87; Al 5.65 0.91 11.36; Sc -4.47 -1.49 11.86; Al 8.60 0.92 -9.38; Al -5.91 0.91 11.36; Al -8.74 0.90 -9.38; Al -0.03 -6.08 11.42; Sc 1.44 5.59 11.86; Al -0.13 3.32 -12.78; Al -0.13 -3.75 -12.78; Al 2.86 3.24 -12.75; Al 1.39 -6.21 -11.86; Al -2.91 3.32 -12.78; Al 2.86 -3.84 -12.75; Al -2.91 -3.75 -12.78; Al 7.14 0.87 -11.86; Sc 7.09 -1.49 11.86; Sc -7.29 0.86 -11.83; Al -7.30 -1.58 11.87; Al 8.62 -1.48 -11.20; Al -8.74 -1.50 -11.14; Al 8.56 1.00 11.42; Al 5.67 3.24 -12.75; Al -8.68 0.91 11.36; Al -5.89 3.24 -12.75; Sc 10.05 0.91 -11.83"}, "run_times": ["relaxations with the learned potential PET-MAD, which propose the guest's sites, 4 runs (108 to 240 atoms): 170 to 651 s each on 16 vCPUs (AMD EPYC, Intel Xeon).", "r²SCAN relaxation, 11 runs (108 to 241 atoms): 79 to 324 s each on 8 vCPUs (AMD EPYC, Intel Xeon).", "r²SCAN single point, with a search for lower electronic states, in the DFT code, 3 runs (108 to 109 atoms): 355 to 442 s each on 8 vCPUs (AMD EPYC).", "PBEsol stresses of the perfect crystal, for its lattice, in the DFT code (4 atoms): 5 s on 16 vCPUs (AMD EPYC).", "PBEsol single point, with a search for lower electronic states, in the DFT code, 2 runs (108 to 109 atoms): 115 to 137 s each on 8 vCPUs (AMD EPYC).", "RPBE stresses of the perfect crystal, for its lattice, in the DFT code (4 atoms): 5 s on 16 vCPUs (AMD EPYC).", "RPBE single point, with a search for lower electronic states, in the DFT code, 2 runs (108 to 109 atoms): 137 to 166 s each on 8 vCPUs (AMD EPYC).", "r²SCAN single point, with a search for lower electronic states, in the DFT code, 5 runs (240 to 241 atoms): 63 to 155 s each on one H200.", "r²SCAN single point, with a search for lower electronic states, in the DFT code, 5 runs (241 atoms): 849 to 1,763 s each on 32 vCPUs (AMD EPYC, Intel Xeon).", "PBEsol single point, with a search for lower electronic states, in the DFT code, 4 runs (240 to 241 atoms): 30 to 46 s each on one H200.", "RPBE single point, with a search for lower electronic states, in the DFT code, 4 runs (240 to 241 atoms): 31 to 61 s each on one H200.", "r²SCAN relaxation, 6 runs (240 to 241 atoms): 30 to 52 s each on one H200.", "r²SCAN relaxation, 4 runs (240 to 241 atoms): 38 to 54 s each on one H100.", "r²SCAN single point, with a search for lower electronic states, in the DFT code (241 atoms): 152 s on one H100.", "PBEsol single point, with a search for lower electronic states, in the DFT code (241 atoms): 49 s on one H100.", "RPBE single point, with a search for lower electronic states, in the DFT code (241 atoms): 53 s on one H100."]}